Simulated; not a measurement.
{"formula": "C12H14BiBr5N2", "space_group": "P2_1/c", "property": "electric field gradients and quadrupole couplings", "method": {"name": "r²SCAN+rVV10", "program": "dft", "known_error": "In our tests on 74 crystals, 83 quadrupole couplings of various elements lay typically 10% from the measured ones, and within 25% four times in five, though small ones can be far off."}, "notes": ["The gradients are for atoms at rest. Vzz is the tensor's principal value of largest size. A coupling is the size of eQVzz/h, for the isotope's tabulated quadrupole moment Q (Stone, IAEA, INDC(NDS)-0833, 2021, and for Bi arXiv:2503.19488). A site's number counts its element's sites in the structure's order. The gradients are calculated with harder PAW data than usual, which can change the gradients at elements other than Bi by about a tenth.", "Spin–orbit coupling is left out, which can move the gradients at and beside Bi. In our tests it moved some heavy elements' by next to nothing, and Bi's in Bi₂Se₃ by over half.", "Our tests had no ²H, and no ¹⁴N in a molecule. Where water or a CH₃, NH₃ or NH₄ group turns, a measured coupling is an average, and can be far smaller.", "The remaining notes are on the crystal's structure and ground state.", "Without spin–orbit coupling, the gap in r²SCAN+rVV10 of a compound of Pb, Bi or Po can be far wider than the real one, as it is in PbTe and Bi₂Te₃.", "With spin–orbit coupling a gap in r²SCAN+rVV10 is usually too narrow, so it needn't be nearer the real one than the gap without."], "caution": "Some of these results are doubtful; see the notes after them.", "structure": {"cell": {"a": 5.808, "b": 16.461, "c": 10.054, "beta": 101.89}, "sites": [["N", "4e", 0.4775, 0.2053, 0.4075], ["H", "4e", 0.2242, 0.2219, 0.5223], ["H", "4e", 0.2269, 0.0783, 0.5913], ["H", "4e", 0.2525, 0.5358, 0.1541], ["H", "4e", 0.2763, 0.6804, 0.2099], ["H", "4e", 0.2946, 0.1962, 0.805], ["H", "4e", 0.3917, 0.6933, 0.6791], ["H", "4e", 0.4811, 0.1723, 0.9632], ["Bi", "2a", 0, 0, 0], ["C", "4e", 0.3364, 0.1772, 0.4879], ["C", "4e", 0.3412, 0.0969, 0.5243], ["C", "4e", 0.371, 0.5732, 0.1102], ["C", "4e", 0.3814, 0.6545, 0.1432], ["C", "4e", 0.4651, 0.2083, 0.8711], ["C", "4e", 0.4926, 0.0427, 0.4779], ["Br", "2b", 0.5, 0, 0], ["Br", "4e", 0.0343, 0.1551, 0.1305], ["Br", "4e", 0.079, 0.5813, 0.7539]], "relaxed_in": "r²SCAN+rVV10", "starting_structure": "a measured one from the Crystallography Open Database"}, "values": {"sites": {"N": {"Vzz_1e21_V_per_m2": -1.45, "asymmetry": 0.07, "isotope": "14N", "quadrupole_coupling_size_MHz": 0.717, "highest_NQR_line_MHz": 0.551}, "H1": {"Vzz_1e21_V_per_m2": 2.53, "asymmetry": 0.09, "isotope": "2H", "quadrupole_coupling_size_MHz": 0.175, "highest_NQR_line_MHz": 0.135}, "H2": {"Vzz_1e21_V_per_m2": 2.65, "asymmetry": 0.08, "isotope": "2H", "quadrupole_coupling_size_MHz": 0.183, "highest_NQR_line_MHz": 0.141}, "H3": {"Vzz_1e21_V_per_m2": 2.69, "asymmetry": 0.08, "isotope": "2H", "quadrupole_coupling_size_MHz": 0.186, "highest_NQR_line_MHz": 0.143}, "H4": {"Vzz_1e21_V_per_m2": 2.61, "asymmetry": 0.09, "isotope": "2H", "quadrupole_coupling_size_MHz": 0.18, "highest_NQR_line_MHz": 0.139}, "H5": {"Vzz_1e21_V_per_m2": 2.59, "asymmetry": 0.08, "isotope": "2H", "quadrupole_coupling_size_MHz": 0.179, "highest_NQR_line_MHz": 0.138}, "H6": {"Vzz_1e21_V_per_m2": 2.62, "asymmetry": 0.1, "isotope": "2H", "quadrupole_coupling_size_MHz": 0.181, "highest_NQR_line_MHz": 0.14}, "H7": {"Vzz_1e21_V_per_m2": 2.64, "asymmetry": 0.1, "isotope": "2H", "quadrupole_coupling_size_MHz": 0.183, "highest_NQR_line_MHz": 0.141}, "Bi": {"Vzz_1e21_V_per_m2": 26.8, "asymmetry": 0.23, "Vzz_axis": "along a (towards a neighbouring Br)", "isotope": "209Bi", "quadrupole_coupling_size_MHz": 273, "highest_NQR_line_MHz": 45.3}, "C1": {"Vzz_1e21_V_per_m2": -3.84, "asymmetry": 0.8}, "C2": {"Vzz_1e21_V_per_m2": 3.95, "asymmetry": 0.17}, "C3": {"Vzz_1e21_V_per_m2": 3.8, "asymmetry": 0.14}, "C4": {"Vzz_1e21_V_per_m2": -3.84, "asymmetry": 0.85}, "C5": {"Vzz_1e21_V_per_m2": 4.55, "asymmetry": 0.06}, "C6": {"Vzz_1e21_V_per_m2": 4.25, "asymmetry": 0.28}, "Br1": {"Vzz_1e21_V_per_m2": 38.5, "asymmetry": 0.04, "isotope": "79Br", "quadrupole_coupling_size_MHz": 287, "highest_NQR_line_MHz": 144}, "Br2": {"Vzz_1e21_V_per_m2": 21.8, "asymmetry": 0.14, "isotope": "79Br", "quadrupole_coupling_size_MHz": 163, "highest_NQR_line_MHz": 81.6}, "Br3": {"Vzz_1e21_V_per_m2": 21.4, "asymmetry": 0.16, "isotope": "79Br", "quadrupole_coupling_size_MHz": 159, "highest_NQR_line_MHz": 80.0}}}, "ground_state": {"method": "r²SCAN+rVV10", "program": "dft", "energy_above_hull_meV_per_atom": 163, "magnetic_order": "none"}, "notes_on_the_results": {"notes": ["By Löwdin's projections, Bi's p orbital along the axis of Vzz holds 0.62 electrons, and the two across it 0.69 each on average. These counts move charge from anions to cations, so they compare only between sites with like neighbours, and to about 0.03 electron. In our tests an imbalance of under 0.2 electron followed the gradient poorly.", "Where the asymmetry is near 1, Vzz's sign and axis say little."]}, "run_times": {"this_property": ["r²SCAN+rVV10 single point with electric field gradients (68 atoms, 48 k-points, 800 eV cutoff): 79 s on 16 vCPUs (AMD EPYC).", "r²SCAN+rVV10 single point (68 atoms, 48 k-points): 51 s on 16 vCPUs (AMD EPYC).", "Together these used 35 vCPU-minutes."]}}